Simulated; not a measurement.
{"film": "amorphous AlN", "guest": "V", "charge": "+1", "method": "Plane-wave PAW DFT in our DFT code, at Γ, in fixed periodic cells with one added atom of the guest. Many starts were proposed by a learned potential, and r²SCAN found every structure here, with a cutoff of 330 eV, coarse grids and a held total spin. Energies are single points at those structures, with a free spin and the program's search for lower electronic states, in r²SCAN, r²SCAN+rVV10 and PBEsol at 570 eV, and in HSE06 and DD-PBE0 at 510 eV. (The cutoffs are smooth, and the program's warnings quote their upper ends, 10% higher.) Another method may prefer another site, spin or path than r²SCAN's. DD-PBE0 is PBE0 with 1/ε∞ of exact exchange, here 0.23. A full shell with a wide gap was tested for a magnetic state only in r²SCAN. There is no spin–orbit coupling, and no thermal or zero-point term. A cell's highest filled and lowest empty Kohn–Sham levels are given where they lie at the guest, shifted for its images, which can put them outside the gap.", "cells": "The film is modelled by 6 periodic cells, with no surface, which were chosen from 12 for a low energy and a wide gap. First the learned potential PET-MAD-S 1.6 quenched them from the melt at a median rate of about 100 K/ps, with springs to keep hot anions from pairing. r²SCAN, in an earlier build of our DFT code, then aged each by keeping whichever of over 100 local disturbances lowered it, and r²SCAN+rVV10 relaxed it to zero stress. This record uses 3 of them.", "check_against_measurements": "This film and charge haven't been checked. In the method's main check, which it missed, singly charged ions' barriers in SiO₂ and As₂Se₃ were about a quarter too low. Six looser comparisons were from 56% too low to 31% too high, and four disputed or doubtful measurements were missed by factors of 2 to 9.", "known_errors": "Cells' barriers scatter by a median 21% of their mean. A missed chain leaves a barrier too high, and a missed site too low. Searched twice as hard from another seed, 11 barriers under 2.8 eV moved by a mean of 7% (37% at worst). Higher ones are usually too high: 11 moved by a mean of 12% (39% at worst), mostly downwards. The RPA, at r²SCAN's structures, differed from 113 full shells' barriers by a mean of 4%, and VASP's r²SCAN from 14 barriers by 1%. In cells four times as large, 9 barriers at charge +1 moved by a mean of 1.4%, and 3 other saddles weren't found again. Real films have rarer and deeper traps, and other defects, than a few small cells do.", "film_alone": {"atoms_in_a_cell": {"Al": 54, "N": 54}, "density_g_per_cm3": 3.11, "r²SCAN_permittivity_at_Γ_as_a_median_of_three_cells": {"static": 9.71, "optical": 4.26}, "gap_at_Γ_eV": {"r²SCAN": 2.81, "r²SCAN+rVV10": 2.77, "PBEsol": 2.27, "HSE06": 3.54, "DD-PBE0": 4.12}}, "definitions": "A cell's barrier is the highest top on the lowest chain of hops found that takes the guest from its lowest site to a site at least 10 Å away, and counts from the lowest site. The search, in r²SCAN, pulled the guest from the low sites in many directions, ran elastic bands between some of them, converged the saddles that mattered, and relaxed to both sides of each. The other methods were run only at the first site and r²SCAN's one or two highest tops, so they can miss their own highest. It's that atom's own barrier, with no field and no other defect. The charge is the whole cell's, and the barrier has no correction for its images. The film's strain energy is that of its atoms as they stand, with the guest taken away, over the untouched film. Its lasting change compares the last site with the first, each emptied and relaxed. Two of the film's atoms count as bonded up to 0.33 Å over their covalent radii's sum, unless both are Si, Ge, B or P and they share two or more N, O or C neighbours. A bond is listed as broken or made only if their distance also changes by over 0.5 Å, and a metal's contacts with metals, Si or Ge aren't listed.", "this_charge's_mean_energy_over_the_stablest_at_mid-gap_eV": {"r²SCAN": 0.0, "HSE06": 0.15}, "methods_spread_percent_of_r²SCAN's": 6, "methods_agree_on_the_cells'_order": false, "rates": {"about": "log₁₀ of the rate a second of such a move, from each method's mean barrier, with an assumed prefactor of 10¹³ a second, no field, and the film and the charge unchanged. An error of 0.2 eV is 1.5 powers of ten at 400 °C.", "100 °C": {"r²SCAN": -29.7, "r²SCAN+rVV10": -29.5, "PBEsol": -27.2, "HSE06": -29.3, "DD-PBE0": -29.5, "r²SCAN's_slowest_and_fastest_cells": [-34.5, -21.3]}, "400 °C": {"r²SCAN": -10.7, "r²SCAN+rVV10": -10.6, "PBEsol": -9.3, "HSE06": -10.4, "DD-PBE0": -10.6, "r²SCAN's_slowest_and_fastest_cells": [-13.3, -6.0]}}, "by_cell": {"cell 1": {"search": "16 paths that a learned potential proposed, 257 pulls and 12 bands met 133 sites and 45 converged saddles, in 9,015 force calls, of which the last 3,815 gained little or nothing.", "r²SCAN": {"lowest_site": {"film's_bonds_changed": {"broken": {"Al–N": 2}, "made": {"Al–N": 2}}, "neighbours_Å": "N 1.75, N 2.02, N 2.31, Al 2.48, N 2.56, Al 2.71, Al 3.26", "guest's_Bader_charge_e": 1.23, "cell's_moment_μB": 2.0, "guest's_Hirshfeld_moment_μB": 1.76, "highest_filled_level": {"over_the_film's_valence_edge_eV": 0.67, "share_on_the_guest": 0.64}, "lowest_empty_level": {"over_the_film's_valence_edge_eV": 2.51, "share_on_the_guest": 0.39}, "film's_strain_energy_eV": 5.62, "atoms_within_3.6_Å_of_the_guest_xyz": "N 0.38 1.03 -1.37; N -1.76 0.40 0.89; N 0.30 -1.06 2.03; Al 1.68 0.33 1.80; N -1.37 -2.12 -0.43; Al 0.01 -2.56 0.87; Al -2.63 -0.67 -0.34; Al -1.34 -0.32 2.59; Al 0.57 0.02 -2.93; Al -0.02 2.86 -1.36; Al 3.22 0.42 -0.31; N 1.02 -1.84 -2.62; Al -0.63 -2.64 -2.18; N 1.61 -3.13 0.21; N -2.93 0.12 -2.00"}, "highest_top": {"distance_from_the_lowest_site_Å": 8.4, "film's_bonds_changed_since_then": {"broken": {"Al–N": 3}, "made": {"Al–N": 3}}, "neighbours_Å": "N 2.01, N 2.12, N 2.18, N 2.27, Al 2.30, Al 2.31, N 2.41, Al 2.53", "guest's_Bader_charge_e": 1.2, "cell's_moment_μB": 4.0, "guest's_Hirshfeld_moment_μB": 2.38, "film's_strain_energy_eV": 3.44, "atoms_within_3.6_Å_of_the_guest_xyz": "N -1.86 0.75 0.17; N 0.48 1.62 -1.27; N -0.75 -1.51 -1.39; N -0.42 -1.53 1.62; Al 2.11 0.74 -0.54; Al 0.44 -2.26 -0.09; N 2.03 -1.21 -0.49; Al -1.57 0.01 1.98; Al -1.17 2.33 -0.64; Al -2.44 -0.64 -1.09; N 2.01 1.45 1.22; N -0.56 1.20 3.04; Al 0.05 -1.12 -3.20; Al 1.41 1.26 2.97"}, "hops": [{"top_eV": 2.2, "neighbours_at_the_top_Å": "N 1.86, N 2.20, N 2.23, Al 2.38, Al 2.49, N 2.62, N 2.67, Al 2.98", "next_site_eV": 1.47, "neighbours_there_Å": "N 2.07, N 2.21, N 2.31, Al 2.41, N 2.44, N 2.47, Al 2.47, Al 2.49, Al 2.55", "guest_moves_Å": 1.7, "film's_largest_move_Å": 1.8, "lesser_sites_passed": 1}, {"top_eV": 1.81, "neighbours_at_the_top_Å": "N 2.15, N 2.27, N 2.32, Al 2.53, Al 2.59, Al 2.64, Al 2.65, N 2.72, N 2.77", "next_site_eV": 0.94, "neighbours_there_Å": "N 1.83, N 2.07, N 2.11, Al 2.45, Al 2.87", "guest_moves_Å": 3.0, "film's_largest_move_Å": 1.3, "lesser_sites_passed": 2}, {"top_eV": 2.44, "neighbours_at_the_top_Å": "N 2.04, N 2.22, N 2.22, N 2.33, N 2.37, Al 2.44, Al 2.55, N 2.57, Al 2.68", "next_site_eV": 1.13, "neighbours_there_Å": "N 1.95, N 2.09, N 2.11, N 2.36, Al 2.56", "guest_moves_Å": 3.3, "film's_largest_move_Å": 1.3, "lesser_sites_passed": 3}, {"top_eV": 2.13, "neighbours_at_the_top_Å": "N 1.88, N 2.09, Al 2.48, Al 2.49, N 2.60, N 2.63, Al 2.65", "next_site_eV": 1.11, "neighbours_there_Å": "N 1.92, N 1.96, N 2.14, Al 2.59, Al 2.61, N 2.77, N 2.83", "guest_moves_Å": 2.5, "film's_largest_move_Å": 1.3}, {"top_eV": 2.54, "neighbours_at_the_top_Å": "N 2.01, N 2.12, N 2.18, N 2.27, Al 2.30, Al 2.31, N 2.41, Al 2.53", "next_site_eV": 1.39, "neighbours_there_Å": "N 2.07, N 2.08, N 2.22, N 2.23, Al 2.43, Al 2.46, N 2.48, N 2.62", "guest_moves_Å": 1.0, "film's_largest_move_Å": 1.2}, {"top_eV": 2.29, "neighbours_at_the_top_Å": "N 1.96, N 1.98, N 2.25, Al 2.33, Al 2.36, N 2.37, Al 2.65, N 2.66", "next_site_eV": 0.0, "neighbours_there_Å": "N 1.75, N 2.02, N 2.31, Al 2.48, N 2.56, Al 2.71, Al 3.26", "guest_moves_Å": 2.6, "film's_largest_move_Å": 1.7, "lesser_sites_passed": 2}], "film's_bonds_changed_at_the_end": "none", "lasting_change_in_the_film_eV": 0.0}}, "cell 2": {"search": "13 paths that a learned potential proposed, 345 pulls and 18 bands met 206 sites and 47 converged saddles, in 15,287 force calls, of which the last 4,677 gained little or nothing.", "r²SCAN": {"lowest_site": {"film's_bonds_changed": {"broken": {"Al–N": 7}, "made": {"Al–N": 5}}, "neighbours_Å": "N 1.95, N 2.04, N 2.28, N 2.36, Al 2.72", "guest's_Bader_charge_e": 1.34, "cell's_moment_μB": 2.0, "guest's_Hirshfeld_moment_μB": 1.86, "highest_filled_level": {"over_the_film's_valence_edge_eV": 0.91, "share_on_the_guest": 0.19}, "lowest_empty_level": {"over_the_film's_valence_edge_eV": 2.29, "share_on_the_guest": 0.63}, "film's_strain_energy_eV": 4.75, "atoms_within_3.6_Å_of_the_guest_xyz": "N -0.48 -1.68 0.86; N 0.02 1.42 1.47; N 1.79 0.79 -1.16; N -1.24 1.34 -1.48; Al 0.49 1.85 -1.85; Al 0.12 -1.40 -2.33; Al -2.66 0.56 -0.58; Al 1.18 -2.39 1.16; Al -1.69 -1.02 2.14; N -2.58 0.55 1.27; Al 2.68 -0.84 -1.32; Al -0.88 -3.03 -0.45; Al -1.74 2.10 1.74; Al 1.08 2.85 1.28; N 2.71 -1.94 0.25; N 0.64 3.37 -0.59; Al -0.08 1.10 3.33; Al -1.31 3.22 -0.79"}, "highest_top": {"distance_from_the_lowest_site_Å": 3.9, "film's_bonds_changed_since_then": {"broken": {"Al–N": 3}, "made": {"Al–N": 3}}, "neighbours_Å": "N 1.91, N 1.93, N 2.19, Al 2.35, Al 2.60, N 2.78", "guest's_Bader_charge_e": 1.14, "cell's_moment_μB": 2.0, "guest's_Hirshfeld_moment_μB": 2.26, "lowest_empty_level": {"over_the_film's_valence_edge_eV": 1.94, "share_on_the_guest": 0.59}, "film's_strain_energy_eV": 4.12, "atoms_within_3.6_Å_of_the_guest_xyz": "N -0.74 -0.65 1.64; N 0.17 -0.75 -1.76; N 0.65 2.04 0.45; Al -0.38 1.33 1.90; Al 1.68 1.60 -1.19; Al 0.13 -2.30 1.30; Al -1.70 0.12 -2.07; Al 1.93 -1.51 -1.16; N -2.14 1.47 -1.01; Al -0.75 2.64 -0.90; N 1.88 -2.14 0.61; Al -0.85 -2.29 -1.76; N 2.76 0.09 -1.52; N -0.84 -3.17 -0.13; N 0.44 2.42 -2.31; N -2.57 -1.52 -1.63; Al -2.43 -0.99 2.45"}, "hops": [{"top_eV": 2.87, "neighbours_at_the_top_Å": "N 1.95, N 2.04, N 2.26, Al 2.63, N 2.82, N 2.83", "next_site_eV": 0.68, "neighbours_there_Å": "N 1.89, N 2.05, N 2.36, Al 2.57, N 2.76", "guest_moves_Å": 5.0, "film's_largest_move_Å": 2.5, "lesser_sites_passed": 5}, {"top_eV": 3.43, "neighbours_at_the_top_Å": "N 1.91, N 1.93, N 2.19, Al 2.35, Al 2.60, N 2.78", "next_site_eV": 0.16, "neighbours_there_Å": "N 1.96, N 2.05, N 2.07, N 2.20, Al 2.45, N 2.83", "guest_moves_Å": 4.1, "film's_largest_move_Å": 1.5, "lesser_sites_passed": 2}, {"top_eV": 2.8, "neighbours_at_the_top_Å": "N 2.19, N 2.20, N 2.42, Al 2.43, Al 2.54, Al 2.64", "next_site_eV": 1.0, "neighbours_there_Å": "N 2.09, N 2.16, N 2.17, N 2.35, Al 2.57", "guest_moves_Å": 3.6, "film's_largest_move_Å": 2.4, "lesser_sites_passed": 6}, {"top_eV": 2.92, "neighbours_at_the_top_Å": "N 1.83, N 1.90, Al 2.37, Al 2.40, N 2.65", "next_site_eV": 0.66, "neighbours_there_Å": "N 1.91, N 1.98, N 2.05, N 2.09, Al 2.43", "guest_moves_Å": 3.1, "film's_largest_move_Å": 1.6, "lesser_sites_passed": 3}, {"top_eV": 2.27, "neighbours_at_the_top_Å": "N 2.09, N 2.13, N 2.14, N 2.36, N 2.42, Al 2.48, Al 2.50, Al 2.53, Al 2.61", "next_site_eV": 0.36, "neighbours_there_Å": "N 2.10, N 2.17, N 2.38, N 2.46, N 2.46, Al 2.50, N 2.73", "guest_moves_Å": 3.2, "film's_largest_move_Å": 2.6, "lesser_sites_passed": 5}, {"top_eV": 2.94, "neighbours_at_the_top_Å": "N 1.93, N 2.02, Al 2.44, Al 2.46, Al 2.49, N 2.52, Al 2.65, N 2.72", "next_site_eV": 1.75, "neighbours_there_Å": "N 2.14, N 2.15, N 2.34, N 2.36, Al 2.61, N 2.78", "guest_moves_Å": 5.1, "film's_largest_move_Å": 1.3, "lesser_sites_passed": 12}], "film's_bonds_changed_at_the_end": {"broken": {"Al–N": 6}, "made": {"Al–N": 7}}, "lasting_change_in_the_film_eV": -2.71}}, "cell 3": {"search": "7 paths that a learned potential proposed, 434 pulls and 22 bands met 169 sites and 46 converged saddles, in 14,787 force calls, of which the last 4,777 gained little or nothing.", "r²SCAN": {"first_site": {"film's_bonds_changed": {"broken": {"Al–N": 3}, "made": {"Al–N": 2}}, "neighbours_Å": "N 1.93, N 1.97, N 2.10, Al 2.52, Al 3.14", "guest's_Bader_charge_e": 0.71, "cell's_moment_μB": 2.0, "guest's_Hirshfeld_moment_μB": 1.74, "highest_filled_level": {"over_the_film's_valence_edge_eV": 0.71, "share_on_the_guest": 0.69}, "lowest_empty_level": {"over_the_film's_valence_edge_eV": 1.72, "share_on_the_guest": 0.62}, "film's_strain_energy_eV": 3.45, "atoms_within_3.6_Å_of_the_guest_xyz": "N 1.32 -1.34 -0.44; N -0.80 1.72 0.52; N 0.08 1.00 -1.85; Al -1.62 -1.57 -1.11; Al 1.23 -0.42 -2.16; Al 0.18 2.61 -0.91; Al 0.26 -2.84 0.09; Al 0.13 2.40 1.92; Al -2.12 -1.56 1.71; Al -2.56 1.49 1.18; N -0.51 -2.64 1.75; Al 2.89 -1.27 0.65; Al -1.58 1.01 -2.63; N -2.47 -0.57 -2.34; N 1.86 1.86 2.24; N -3.07 -1.75 0.11; N -2.52 0.09 2.53"}, "highest_top": {"distance_from_the_lowest_site_Å": 6.1, "film's_bonds_changed_since_then": {"broken": {"Al–N": 3}, "made": {"Al–N": 4}}, "neighbours_Å": "N 1.75, N 2.04, N 2.39, Al 2.41, Al 2.46, Al 2.53", "guest's_Bader_charge_e": 0.53, "cell's_moment_μB": 2.0, "guest's_Hirshfeld_moment_μB": 1.75, "highest_filled_level": {"over_the_film's_valence_edge_eV": 0.69, "share_on_the_guest": 0.67}, "lowest_empty_level": {"over_the_film's_valence_edge_eV": 1.89, "share_on_the_guest": 0.6}, "film's_strain_energy_eV": 5.14, "atoms_within_3.6_Å_of_the_guest_xyz": "N 0.74 1.29 -0.92; N -0.14 -2.03 -0.12; N 1.83 -0.46 1.47; Al -1.20 -1.40 -1.55; Al 0.42 -1.80 1.63; Al 2.16 1.16 0.46; Al -1.55 1.69 -1.08; N -0.83 -0.96 2.59; N -2.56 1.37 0.73; Al 2.09 0.67 -2.11; Al -2.33 0.32 2.29; Al -3.47 0.22 -0.40; N 1.76 -1.00 -2.90; N -3.02 -1.31 -1.36; N 3.40 0.73 -0.81"}, "hops": [{"top_eV": 3.5, "neighbours_at_the_top_Å": "N 1.85, N 2.02, N 2.11, Al 2.42", "next_site_eV": 1.32, "neighbours_there_Å": "N 2.06, N 2.07, N 2.14, N 2.39, Al 2.52, Al 2.59, Al 2.69", "guest_moves_Å": 7.0, "film's_largest_move_Å": 1.9, "lesser_sites_passed": 10}, {"top_eV": 3.05, "top_is": "the highest point of a pull or a band, as no saddle converged", "neighbours_at_the_top_Å": "N 2.24, N 2.27, N 2.29, N 2.30, N 2.31, Al 2.36, Al 2.41, Al 2.64", "next_site_eV": 1.76, "neighbours_there_Å": "N 2.03, N 2.30, N 2.34, N 2.40, Al 2.47, Al 2.55, N 2.59, Al 2.66, Al 2.66", "guest_moves_Å": 1.1, "film's_largest_move_Å": 1.0, "lesser_sites_passed": 2}, {"top_eV": 2.92, "top_is": "the highest point of a pull or a band, as no saddle converged", "neighbours_at_the_top_Å": "N 2.09, N 2.34, N 2.55, N 2.59, Al 2.61, Al 2.66, Al 2.67, Al 2.70", "next_site_eV": 1.64, "neighbours_there_Å": "N 1.85, N 1.99, N 2.38, Al 2.51, Al 2.73, N 2.83", "guest_moves_Å": 1.4, "film's_largest_move_Å": 1.3}, {"top_eV": 3.52, "neighbours_at_the_top_Å": "N 1.75, N 2.04, N 2.39, Al 2.41, Al 2.46, Al 2.53", "next_site_eV": 0.47, "neighbours_there_Å": "N 2.00, N 2.17, N 2.31, Al 2.90, Al 3.05", "guest_moves_Å": 4.7, "film's_largest_move_Å": 1.5, "lesser_sites_passed": 3}, {"top_eV": 2.74, "neighbours_at_the_top_Å": "N 1.83, N 2.14, N 2.32, N 2.42, Al 2.44, N 2.50, Al 2.53, Al 2.56", "next_site_eV": 0.97, "neighbours_there_Å": "N 1.93, N 2.08, N 2.22, Al 2.80, Al 3.07", "guest_moves_Å": 0.3, "film's_largest_move_Å": 0.3, "lesser_sites_passed": 1}, {"top_eV": 3.29, "neighbours_at_the_top_Å": "N 1.78, N 2.00, Al 2.40, N 2.63", "next_site_eV": 3.06, "neighbours_there_Å": "N 1.77, N 2.03, N 2.22, Al 2.33, N 2.57", "guest_moves_Å": 5.7, "film's_largest_move_Å": 1.6, "lesser_sites_passed": 6}], "film's_bonds_changed_at_the_end": {"broken": {"Al–N": 5}, "made": {"Al–N": 5}}, "lasting_change_in_the_film_eV": -0.69}}}, "doubts": ["Some of these results are doubtful; see the notes after them."], "notes_on_the_results": {"doubts": ["At the highest top in cell 1, in r²SCAN, r²SCAN+rVV10, PBEsol, HSE06 and DD-PBE0, an electron lies in the film, away from the guest.", "At the highest top in cell 1, the state in r²SCAN, r²SCAN+rVV10, PBEsol, HSE06 and DD-PBE0 has a moment of about 4 μB, but the structure was found with 2.", "At the highest top in cell 2, in r²SCAN, r²SCAN+rVV10, PBEsol and HSE06, an electron lies in the film, away from the guest."]}, "run_times": ["further relaxations at one charge, in r²SCAN at the searches' cutoff, in our DFT code, 3 runs (109 atoms): 109 to 147 s each on one H100.", "a stretch of the search for hops, in r²SCAN at the searches' cutoff, in our DFT code, 11 runs (109 atoms): 686 to 3,820 s each on one H100.", "searches for saddles and their ends with a learned potential, and not DFT, 8 runs (109 atoms): 213 to 567 s each on one shared H100.", "saddles from proposed paths, in r²SCAN at the searches' cutoff, in our DFT code, 4 runs (109 atoms): 349 to 549 s each on one H100.", "bands that could complete a lower chain, in r²SCAN at the searches' cutoff, in our DFT code, 5 runs (109 atoms): 23 to 90 s each on one H100.", "single points in r²SCAN, with the search for lower states, in our DFT code, 12 runs (108 to 109 atoms): 46 to 1,349 s each on 8 vCPUs (AMD EPYC 9755).", "single points in r²SCAN, then r²SCAN+rVV10, then PBEsol, with the search for lower states, in our DFT code, 8 runs (109 atoms): 158 to 715 s each on 8 vCPUs (AMD EPYC 9755).", "single points in HSE06, then DD-PBE0, with the search for lower states, in our DFT code, 8 runs (109 atoms): 25 to 56 s each on one H100.", "relaxations of the film with the guest taken out, in r²SCAN at the searches' cutoff, in our DFT code, 4 runs (108 atoms): 159 to 317 s each on 4 vCPUs (AMD EPYC 9755)."]}